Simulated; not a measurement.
{"formula": "PCl5", "space_group": "C2/m", "property": "orbital make-up of the electronic states", "method": {"name": "r²SCAN+rVV10, with Löwdin's projections of the states", "program": "our DFT code", "known_error": "In our tests on 61 crystals, our DFT code and VASP agreed within 0.05 eV on a centre and 1 point on a share nine times in ten, but another choice of orbitals often changes a share by 10 to 60% of itself, and typically moves a centre by 0.1 eV, or by 0.3 for an early metal's d and 0.7 for a metal's p."}, "notes": ["Our DFT code projects the states on free atoms' orbitals, made orthogonal by Löwdin's method, and our own script averages over energy, so counts and shares are approximate.", "A shell's centre is the mean energy of the middle 80% of its filled states, over all its element's atoms, and its marks are the means around their 10% and 90% points. Its count includes its share of the bonds, so a formally empty shell has one too.", "Energies are from the valence-band top, and states are counted down to −17 eV. A shell may have gaps between its marks, so its centre is a mean and needn't be a level. Weight in a distant band can pull a mark far out, and the centre too.", "The shares of the highest filled and the lowest empty state are means over any states that are degenerate with them. Those within 0.3 eV can differ, since a flatter band nearby can outweigh that state.", "The remaining notes are on the crystal's structure and ground state.", "In a crystal of molecules, the gap in r²SCAN+rVV10 was typically 35 to 45% narrower than by G₀W₀ in our tests."], "caution": "Some of these results are doubtful; see the notes after them.", "structure": {"cell": {"a": 14.754, "b": 8.207, "c": 8.745, "beta": 122.63}, "sites": [["P", "2a", 0, 0, 0], ["P", "4i", 0.2356, 0, 0.7182], ["Cl", "2d", 0, 0.5, 0.5], ["Cl", "4i", 0.1629, 0, 0.0626], ["Cl", "4i", 0.2943, 0, 0.5636], ["Cl", "4i", 0.3561, 0, 0.9722], ["Cl", "8j", 0.0425, 0.1855, 0.2019], ["Cl", "8j", 0.1472, 0.1954, 0.6661]], "relaxed_in": "r²SCAN+rVV10", "starting_structure": "a calculated one from the Materials Project"}, "values": {"filled_shells": {"P 3p": {"electrons_per_atom": 2.5, "centre_eV": null, "lower_mark_eV": null, "upper_mark_eV": -5.2}, "Cl 3p": {"electrons_per_atom": 5.2, "centre_eV": -2.94, "lower_mark_eV": -6.5, "upper_mark_eV": -0.4}}, "shares_within_0.3_eV_of_the_valence_band_top_percent": {"Cl 3p": 96, "P 3p": 1, "the rest": 3}, "shares_within_0.3_eV_of_the_conduction_band_bottom_percent": {"Cl 3p": 60, "the rest": 39}, "shares_of_the_highest_filled_state_percent": {"Cl 3p": 98, "P 3p": 1, "the rest": 1}, "shares_of_the_lowest_empty_state_percent": {"Cl 3p": 58, "the rest": 42}}, "ground_state": {"method": "r²SCAN+rVV10", "program": "our DFT code", "energy_above_hull_meV_per_atom": 0, "magnetic_order": "none"}, "notes_on_the_results": {"notes": ["Part of P 3p lies far down, among the s bands, which pull its lower mark down to −16.9 eV, and can pull its centre too, which comes out at −9.49 eV, so neither is given as a value.", "The rest of the states lies in shells that aren't named, such as most elements' outer s, or in no orbital, as between the atoms. At the lowest empty state it is so large that the named shells are a poor description."]}, "run_times": {"this_property": ["Our DFT code, r²SCAN+rVV10 single point with density of states (18 atoms, 4×4×4 k-mesh, 648-point k-mesh for the density of states): 39 s on 16 vCPUs (AMD EPYC)."]}}